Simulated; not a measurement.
{"material": "amorphous SiO₂/largely crystalline HfO₂ with an oxide layer of 75% Tl and 25% Lu", "family": "dipole layers between amorphous silica and largely crystalline hafnia", "design": {"dopant": "Tl", "codopant": "Lu", "share": 25}, "added_cations_1e14_per_cm2": {"Lu": 1.81, "Tl": 5.44}, "method": "Learned potentials made this structure. NEP89 quenched the two films, and PET-MAD relaxed them, and then, with every mass set to 25 u, melted the middle of the stack at 5000 K, held it at 3200 K for 4.5 ps, cooled it to 1400 K in 9 ps and then to 100 K, and relaxed it. r²SCAN at 500 eV (PAW, Γ point, dipole correction) then relaxed it for up to 12 steps, towards 0.12 eV/Å. Atoms tagged 0 stayed where the potentials put them, and those tagged 2 moved as one body. The undoped stacks' and crystalline oxides' values were calculated beforehand in the DFT code, with the same PAW files. A threshold shift is the vacuum step of a blank, which is the same stack with a layer of HfO₂, less this stack's.", "check_against_measurements": "This method missed its check: for six elements, differences between mean shifts were 0.32 V off, where 0.25 was allowed and predicting no change gives 0.44. That supports a large change's direction, and not its size. The other quantities are unchecked. No measured shift was compared for Lu. No measured shift was compared for Tl.", "limits": "There is no silicon channel, gate metal or fixed charge, and the layer was put at the interface by hand. The potentials have no explicit long-range electrostatics. PET-MAD's energies favour large dipoles more than r²SCAN's do, so it probably exaggerates differences between layers. The slab's free faces can set its gap. The melt's height is fixed by an assumed volume for each oxide, which the added thickness mostly repeats.", "note": "This is one small glass. Its step scatters from glass to glass by 0.6 to 1.2 V, depending on the layer, so only the mean of many is a prediction. A state's shares are as the DFT code divides it among the atoms, and another division would give other shares.", "zero_of_the_shifts": "The blank only adds HfO₂ to HfO₂, which should shift nothing, yet its vacuum step lies 0.26 ± 0.05 V from that of the stack with no layer, for an unknown cause. So the zero of these shifts is unsure by about that much, and those from the blank were mostly more negative than the measured ones.", "threshold_shift_of_all_cells_V": {"mean": -0.872, "standard_error": 0.071, "cells": 125, "mean_from_the_stack_with_no_layer": -0.607}, "r2SCAN": {"vacuum_step_hafnia_less_silica_eV": -0.379, "slab_gap_eV": 3.68, "highest_filled_state_shares": {"O": 0.6, "Si": 0.01, "Hf": 0.04, "Lu": 0.01, "Tl": 0.34}, "lowest_empty_state_shares": {"O": 0.41, "Si": 0.03, "Hf": 0.07, "Lu": 0.0, "Tl": 0.48}, "threshold_shift_V": -0.85, "largest_force_left_eV_per_angstrom": 0.388, "dopants": {"Lu": {"effective_coordination_number": 5.19, "oxygen_bond_angstrom": 2.213, "share_of_its_oxygens_on_Si": 0.27, "share_of_its_oxygens_on_Hf": 0.73}, "Tl": {"effective_coordination_number": 4.27, "oxygen_bond_angstrom": 2.693, "share_of_its_oxygens_on_Si": 0.42, "share_of_its_oxygens_on_Hf": 0.69}}, "Si_O_Si_bridges": 43, "oxygens_on_one_Si": 9, "O_O_bonds": 0}, "structure_from_the_learned_potentials": {"cell_angstrom": [10.5, 10.5, 29.0], "elements": "O Si O O Si Si O O O O O Si O Si O Si O O Si O O O O Si Si O Si O Si O Si O O O Si Si O O Si O O O Si O Si O Si Si Si O O O Si Si O O O Si O O O O O O O Si O O O O O O O O O Hf Hf O O O O O O O O Hf O O O O O O O Hf O O O O O O Hf Hf O O O O Hf O Hf Hf O O O Hf Hf O O O O Hf O O O Hf O Hf O O O Hf Hf Hf O Hf O Hf O Hf Hf Hf Hf O O Hf O Lu Tl Tl O Tl Lu O O O O Tl Tl Tl", "tags": "10000011001001100010110110111100101010111001000100110000111000100000101021221112222212211222121221111221111112211112122111212222222222111122111111111111111111", "positions_angstrom": [[8.504, 9.475, 9.772], [5.124, 1.172, 6.247], [5.323, 3.706, 8.585], [8.865, 1.651, 5.95], [7.66, 2.62, 6.469], [10.136, 1.412, 6.92], [7.622, 0.441, 11.815], [3.762, 0.56, 10.293], [8.237, 4.099, 6.217], [4.528, 6.225, 8.591], [10.191, 10.376, 11.758], [8.641, 9.618, 8.077], [7.549, 8.554, 5.226], [3.64, 1.209, 11.772], [1.165, 2.723, 10.172], [0.167, 6.698, 8.611], [8.772, 8.165, 7.375], [3.753, 8.69, 9.052], [2.899, 9.995, 9.446], [9.89, 0.076, 7.799], [9.476, 4.226, 10.08], [7.034, 2.82, 12.82], [0.75, 8.021, 7.815], [5.947, 6.185, 16.394], [1.24, 9.926, 11.979], [2.434, 0.303, 8.111], [7.37, 7.866, 10.797], [6.997, 7.136, 15.667], [2.236, 3.706, 10.959], [3.209, 4.452, 9.908], [5.025, 7.752, 8.636], [9.002, 6.321, 5.407], [6.183, 1.958, 10.334], [10.246, 2.674, 7.949], [8.91, 0.256, 10.889], [6.013, 2.256, 8.782], [2.352, 0.512, 12.481], [3.163, 4.462, 7.188], [10.16, 2.853, 9.575], [3.309, 2.774, 11.767], [7.551, 8.283, 12.296], [3.552, 1.296, 5.867], [1.809, 5.321, 6.886], [1.118, 8.979, 13.277], [9.44, 5.14, 6.435], [1.423, 5.681, 8.439], [2.34, 0.419, 6.501], [9.328, 5.67, 10.862], [8.935, 7.883, 5.767], [7.305, 10.165, 7.353], [1.736, 9.455, 10.483], [9.258, 5.502, 12.425], [4.047, 4.688, 8.58], [1.264, 8.144, 6.266], [5.156, 1.198, 7.885], [0.493, 4.634, 6.165], [6.107, 8.114, 9.826], [6.503, 1.65, 11.92], [9.256, 1.597, 10.086], [9.471, 5.82, 7.913], [0.996, 1.225, 6.096], [10.416, 8.448, 5.362], [7.911, 6.421, 10.362], [2.024, 6.709, 6.019], [6.22, 2.295, 5.757], [6.49, 9.203, 6.304], [7.465, 2.416, 8.073], [5.609, 8.139, 7.16], [10.359, 6.802, 10.186], [2.268, 9.375, 5.979], [1.475, 4.693, 11.925], [5.518, 10.246, 5.57], [4.336, 4.963, 23.724], [4.312, 3.194, 18.294], [6.82, 10.212, 21.957], [8.295, 3.212, 23.344], [1.501, 6.777, 19.522], [5.563, 8.535, 20.105], [4.708, 5.728, 15.417], [1.57, 3.209, 21.958], [4.338, 8.461, 23.721], [6.817, 3.213, 21.961], [9.542, 3.221, 21.756], [4.338, 1.462, 23.721], [2.609, 8.308, 15.631], [5.705, 4.963, 22.251], [4.295, 10.214, 21.764], [2.903, 1.205, 19.812], [8.247, 3.692, 19.063], [1.57, 6.709, 21.96], [1.896, 1.457, 23.771], [9.59, 1.464, 23.71], [5.685, 1.294, 20.077], [0.456, 4.959, 22.243], [8.425, 10.138, 18.476], [7.15, 8.463, 23.772], [1.895, 4.957, 23.773], [0.051, 1.501, 20.103], [1.873, 0.622, 15.767], [0.813, 10.11, 18.057], [2.123, 0.997, 17.702], [0.46, 8.458, 22.241], [4.291, 6.714, 21.766], [5.722, 5.051, 20.124], [1.425, 6.627, 17.56], [1.594, 2.962, 18.377], [8.39, 3.785, 16.86], [10.051, 7.724, 15.459], [8.313, 0.574, 16.738], [0.46, 1.458, 22.24], [7.15, 1.461, 23.771], [9.631, 2.198, 17.319], [3.908, 0.044, 17.732], [10.026, 10.142, 19.56], [3.066, 3.29, 19.723], [1.896, 8.46, 23.772], [7.055, 9.99, 15.658], [6.819, 6.712, 21.962], [1.572, 10.21, 21.955], [3.062, 6.6, 16.306], [1.805, 5.517, 15.209], [4.927, 6.858, 17.579], [9.588, 4.964, 23.717], [10.187, 3.338, 19.215], [9.59, 8.46, 23.712], [8.296, 6.71, 23.345], [4.29, 3.217, 21.766], [9.543, 6.713, 21.756], [7.148, 4.962, 23.774], [3.041, 3.208, 23.35], [8.296, 10.21, 23.342], [5.707, 1.461, 22.25], [9.546, 10.213, 21.756], [3.042, 10.208, 23.348], [0.245, 8.319, 20.119], [0.031, 5.882, 15.999], [9.581, 10.276, 15.328], [4.642, 6.766, 19.63], [3.042, 6.708, 23.35], [5.708, 8.462, 22.249], [4.408, 10.307, 19.638], [3.042, 5.397, 19.65], [0.477, 4.988, 20.141], [0.924, 9.44, 15.228], [7.036, 2.191, 16.934], [8.135, 8.563, 14.589], [2.68, 6.51, 12.723], [6.815, 5.168, 13.066], [5.081, 1.001, 12.493], [4.857, 2.963, 15.683], [6.25, 3.148, 19.138], [3.042, 8.051, 19.532], [6.655, 4.891, 17.083], [9.143, 4.642, 15.222], [9.906, 4.929, 17.673], [8.237, 6.602, 19.546], [10.103, 3.299, 13.223], [4.623, 10.085, 15.225]]}, "structure_after_r2SCAN": {"cell_angstrom": [10.5, 10.5, 29.0], "elements": "O Si O O Si Si O O O O O Si O Si O Si O O Si O O O O Si Si O Si O Si O Si O O O Si Si O O Si O O O Si O Si O Si Si Si O O O Si Si O O O Si O O O O O O O Si O O O O O O O O O Hf Hf O O O O O O O O Hf O O O O O O O Hf O O O O O O Hf Hf O O O O Hf O Hf Hf O O O Hf Hf O O O O Hf O O O Hf O Hf O O O Hf Hf Hf O Hf O Hf O Hf Hf Hf Hf O O Hf O Lu Tl Tl O Tl Lu O O O O Tl Tl Tl", "tags": "10000011001001100010110110111100101010111001000100110000111000100000101021221112222212211222121221111221111112211112122111212222222222111122111111111111111111", "positions_angstrom": [[8.487, 9.405, 9.759], [5.124, 1.172, 6.247], [5.323, 3.706, 8.585], [8.865, 1.651, 5.95], [7.66, 2.62, 6.469], [10.136, 1.412, 6.92], [7.577, 0.371, 11.78], [3.682, 0.559, 10.286], [8.237, 4.099, 6.217], [4.528, 6.225, 8.591], [10.156, 10.219, 11.778], [8.641, 9.618, 8.077], [7.549, 8.554, 5.226], [3.52, 1.127, 11.788], [1.157, 2.691, 10.135], [0.167, 6.698, 8.611], [8.772, 8.165, 7.375], [3.753, 8.69, 9.052], [2.87, 9.976, 9.425], [9.89, 0.076, 7.799], [9.46, 4.198, 10.113], [6.916, 2.709, 12.815], [0.75, 8.021, 7.815], [6.18, 4.99, 15.824], [1.203, 9.716, 11.907], [2.434, 0.303, 8.111], [7.472, 7.867, 10.612], [7.151, 5.943, 14.993], [2.198, 3.674, 10.96], [3.236, 4.355, 9.907], [5.025, 7.752, 8.636], [9.002, 6.321, 5.407], [6.153, 1.92, 10.323], [10.246, 2.674, 7.949], [8.905, 0.189, 10.914], [6.013, 2.256, 8.782], [2.26, 0.34, 12.446], [3.163, 4.462, 7.188], [10.142, 2.814, 9.58], [3.184, 2.698, 11.842], [7.649, 8.164, 12.132], [3.552, 1.296, 5.867], [1.809, 5.321, 6.886], [1.213, 8.489, 12.93], [9.44, 5.14, 6.435], [1.423, 5.681, 8.439], [2.34, 0.419, 6.501], [9.293, 5.692, 10.839], [8.935, 7.883, 5.767], [7.305, 10.165, 7.353], [1.651, 9.411, 10.355], [9.111, 5.681, 12.41], [4.047, 4.688, 8.58], [1.264, 8.144, 6.266], [5.156, 1.198, 7.885], [0.493, 4.634, 6.165], [6.116, 8.123, 9.783], [6.421, 1.534, 11.892], [9.26, 1.51, 10.065], [9.471, 5.82, 7.913], [0.996, 1.225, 6.096], [10.416, 8.448, 5.362], [7.944, 6.403, 10.145], [2.024, 6.709, 6.019], [6.22, 2.295, 5.757], [6.49, 9.203, 6.304], [7.465, 2.416, 8.073], [5.609, 8.139, 7.16], [10.377, 6.798, 10.187], [2.268, 9.375, 5.979], [1.43, 4.773, 11.791], [5.518, 10.246, 5.57], [4.683, 3.582, 23.176], [4.602, 1.817, 17.863], [7.167, 8.831, 21.409], [8.642, 1.832, 22.796], [1.869, 5.434, 19.022], [5.934, 7.151, 19.557], [4.961, 4.501, 14.814], [1.917, 1.828, 21.41], [4.685, 7.08, 23.173], [7.164, 1.833, 21.413], [9.889, 1.84, 21.208], [4.685, 0.081, 23.174], [2.788, 7.104, 14.869], [6.052, 3.582, 21.703], [4.642, 8.834, 21.216], [3.247, -0.156, 19.313], [8.531, 2.525, 18.624], [1.917, 5.328, 21.412], [2.243, 0.076, 23.224], [9.937, 0.084, 23.162], [6.043, -0.126, 19.546], [0.804, 3.579, 21.695], [8.743, 8.866, 18.011], [7.497, 7.083, 23.224], [2.242, 3.576, 23.225], [0.408, 0.124, 19.547], [2.281, -0.476, 15.323], [1.114, 8.815, 17.366], [2.52, -0.265, 17.26], [0.807, 7.078, 21.693], [4.638, 5.334, 21.218], [6.05, 3.71, 19.581], [1.823, 5.503, 17.058], [1.897, 1.648, 17.899], [8.648, 2.645, 16.469], [10.353, 6.654, 15.162], [8.504, -0.633, 16.314], [0.807, 0.078, 21.692], [7.498, 0.081, 23.223], [9.868, 1.025, 16.888], [4.242, -1.335, 17.212], [10.38, 8.786, 18.992], [3.333, 1.988, 19.26], [2.243, 7.08, 23.224], [7.3, 8.731, 15.299], [7.166, 5.331, 21.414], [1.92, 8.829, 21.407], [3.297, 5.43, 15.626], [1.987, 4.25, 14.797], [5.13, 5.646, 16.979], [9.936, 3.584, 23.169], [10.464, 1.992, 18.731], [9.937, 7.08, 23.164], [8.643, 5.33, 22.797], [4.637, 1.837, 21.218], [9.89, 5.332, 21.208], [7.495, 3.581, 23.226], [3.388, 1.827, 22.802], [8.643, 8.83, 22.794], [6.054, 0.081, 21.702], [9.893, 8.832, 21.208], [3.389, 8.828, 22.8], [0.6, 6.975, 19.557], [0.317, 4.787, 15.663], [9.812, 9.225, 14.91], [4.995, 5.406, 19.058], [3.389, 5.328, 22.802], [6.055, 7.082, 21.702], [4.735, 8.9, 19.111], [3.401, 4.064, 19.1], [0.896, 3.594, 19.625], [1.144, 8.417, 15.005], [7.278, 1.028, 16.567], [8.488, 7.373, 14.088], [2.84, 6.68, 11.977], [6.182, 4.934, 12.439], [4.998, 0.88, 12.442], [5.016, 1.814, 15.25], [6.561, 1.745, 18.656], [3.398, 6.724, 19.106], [6.91, 3.754, 16.57], [9.355, 3.641, 14.897], [10.227, 3.742, 17.286], [8.532, 5.314, 19.0], [9.895, 2.985, 12.756], [4.948, 8.902, 14.609]]}, "run_times": ["melt and quench of 2 cells with the learned potential PET-MAD, 64 runs (158 atoms): 1,978 to 5,809 s each on 4 vCPUs (AMD EPYC, Intel Xeon).", "r²SCAN relaxation, 126 runs (158 atoms): 113 to 1,008 s each on 16 vCPUs (AMD EPYC, Intel Xeon).", "HSE06 single point, 3 runs (158 atoms): 393 to 486 s each on 16 vCPUs (AMD EPYC)."]}